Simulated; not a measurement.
{"subject": "Diffusion of one Fe adatom on Fe(110)", "series": ["Adatoms on Fe(110), in which the adatom changes", "Fe adatoms on metals' bcc (110) faces, in which the substrate's metal changes", "Metals' own adatoms on metals' bcc (110) faces, in which the metal changes"], "substrate": "The cell has Fe₆₄ and one adatom, in 9.91 × 9.91 Å at 109°, and is 21.6 Å high. It was cut from the bcc crystal (a = 2.861 Å in RPBE), with close-packed rows along x, and its lowest 32 atoms are held. In RPBE the slab's moments of over 0.3 μB are all parallel. The clean slab was relaxed in each semilocal method, also from one random shake, which found nothing lower by over 0.02 eV. No other reconstruction was tried, whatever the real face does.", "method": {"RPBE": "Plane-wave PAW in the DFT code, with a cutoff of 420 eV (the middle of a smooth one), 3 × 3 k-points centred on Γ, Gaussian smearing of 0.15 eV extrapolated to zero, and a dipole correction. Spin is collinear, with a free moment. Each site and saddle is converged to 0.03 eV/Å on DFT's own forces, and each saddle's DFT curvature along its path is negative or nearly zero, unless a doubt says otherwise. Forces had an SCF tolerance of 1e-6 eV an atom, which is looser than the default. Each energy had the default, and the program's search for lower electronic states. In a magnetic slab that search keeps the order of the slab's moments.", "r²SCAN+rVV10": "Converged in the same way at its own lattice constant (-0.2%), with a cutoff of 510 eV. Its points began at RPBE's, and it had no search of its own for other sites or paths.", "search": "The learned potential PET-OMat-S v1.0.0, corrected to this case's 11 RPBE points, proposed the structures. From 6 unlike places it found 1 site and traced 2 paths between sites, and 2 exchanges with one surface atom, of which DFT followed the lowest if it came within about 0.6 eV of the hops. Every energy here is DFT's, but which sites a saddle joins, and the stability of each point in other directions, rest on that corrected potential.", "left_out": "The energies have no zero-point or thermal part, and no spin–orbit coupling. The cell is neutral, and the surface has no defects but those named."}, "known_errors": ["Against 87 measured barriers on flat faces, mostly of metals, r²SCAN+rVV10's median error is 26% (0.08 eV), more often too high than too low, which misses our mark of 20%. Between cases that share an adatom or a substrate and differ by over 0.1 eV, it has the right order in 169 of 186 pairs, with a mean error of 47% of the mean difference. The measurements have errors too, and those of different laboratories sometimes differ severalfold. On the 67 that all three have, the median errors are 25% in r²SCAN+rVV10, 26% in PBEsol and 19% in RPBE.", "Against 26 measured adsorption energies of metal atoms, nearly all on metals, r²SCAN+rVV10's median error is 26% (0.53 eV; always guessing the measured median gives 15%), and it binds too strongly in 21. That misses our mark of 10%.", "A harder search from other starts, begun on another potential, was made for 24 random cases of this sort. It changed none of 31 barriers by over 0.03 eV, and 2 more had a value in only one of the searches. Rearranged structures are only met by chance, and it met one over 0.1 eV below the usual search's lowest in 1 of those cases. In one its lowest site was 1.6 eV (20%) higher.", "In 15 random cases on flat metals, two more layers with a finer k-mesh and more vacuum changed barriers by a mean of 0.01 eV (2% of their mean size) and at most 0.03 eV, and adsorption energies by a mean of 0.04 eV (1% or less of their mean size) and at most 0.14 eV. In 1 case the larger cell gave no barrier. In one more the two cells' lowest sites were unlike structures, 2.8 eV apart.", "In 11 random cases on flat metals, a wider cell changed barriers by a mean of 0.01 eV (3% of their mean size) and at most 0.07 eV, and adsorption energies by a mean of 0.04 eV (1% of their mean size) and at most 0.11 eV. In one more the two cells' lowest sites were unlike structures, 1.1 eV apart."], "meanings": "An adsorption energy is from the clean slab and the free atom, and is negative where the atom binds. A barrier for hopping is the highest saddle on the lowest route that was found from the adatom's lowest site to a copy of it, less that site's energy. A structure counts as rearranged, and not as a site, if an atom of the slab has left its place, or if the adatom lies over 2 Å below where it would touch the slab from above (by covalent radii).", "energies_eV": {"barrier for hopping, in the easiest direction": {"RPBE": 0.235, "r²SCAN+rVV10": 0.299}, "adsorption energy": {"RPBE": -3.574, "r²SCAN+rVV10": -4.289}}, "rates_per_second": {"about": "At 25, 100, 250 and 400 °C, for crossing one copy of that saddle from the site that its barrier counts from, by transition-state theory with no tunnelling or recrossing. Every method takes RPBE's prefactors, which treat the adatom alone, on a held slab, as a quantum harmonic oscillator. The prefactors haven't been checked against measurements, and an error of 0.1 eV in a barrier changes a rate 49-fold at 25 °C and 5.6-fold at 400 °C.", "hopping, in the easiest direction": {"prefactor": "1.8e12, 1.8e12, 1.8e12, 1.8e12 (from vibrations of 2.2, 2.7 and 6.0 THz at the site, and 3.1 and 6.4 THz across the saddle)", "RPBE": "1.9e8, 1.2e9, 9.7e9, 3.1e10", "r²SCAN+rVV10": "1.6e7, 1.6e8, 2.4e9, 1.0e10"}}, "routes_in_RPBE": {"barrier for hopping, in the easiest direction": "Routes of this height span the whole plane. On the corrected potential one of them has 1 move, of 2.5 Å, and advances by (-0.8, 2.3) Å."}, "sites_and_saddles_in_RPBE": {"lowest site": {"place": "a long bridge (the lattice's own site)", "nearest_neighbours_A": "1 Fe at 2.34, 1 Fe at 2.35, 2 Fe at 2.63", "height_over_the_clean_slab's_outermost_atom_A": 1.75, "most_displaced_atom_of_the_slab": "Fe, by 0.09 Å", "adatom's_Bader_charge_e": 0.11, "adatom's_Hirshfeld_moment_muB_along_the_top_layer's": 3.24, "change_in_the_work_function_eV": -0.34, "atoms_around_the_adatom_A": "Fe 0.00 0.00 0.00; Fe -0.84 -1.19 -1.83; Fe 0.85 1.20 -1.83; Fe -1.62 1.15 -1.71; Fe 1.63 -1.15 -1.71; Fe 0.00 0.00 -3.82; Fe -3.29 -1.15 -1.72; Fe 0.02 -3.49 -1.72; Fe -0.01 3.50 -1.72; Fe 3.30 1.15 -1.72"}, "saddle of the hop": {"energy_over_the_lowest_site_eV": 0.235, "place": "a short bridge", "nearest_neighbours_A": "2 Fe at 2.30", "height_over_the_clean_slab's_outermost_atom_A": 1.81, "most_displaced_atom_of_the_slab": "Fe, by 0.11 Å", "adatom's_Bader_charge_e": 0.14, "adatom's_Hirshfeld_moment_muB_along_the_top_layer's": 3.26, "change_in_the_work_function_eV": -0.37, "adatom's_rough_share_of_the_motion_along_the_path": 0.95, "atoms_around_the_adatom_A": "Fe 0.00 0.00 0.00; Fe -1.28 0.00 -1.91; Fe 1.29 0.00 -1.91; Fe -0.40 -2.27 -1.74; Fe 0.40 2.27 -1.74; Fe 2.07 -2.32 -1.77; Fe -2.07 2.32 -1.77; Fe 0.40 -1.18 -3.86; Fe -0.40 1.18 -3.86; Fe -2.87 -2.31 -1.79; Fe 2.87 2.31 -1.79; Fe -3.73 0.02 -1.78; Fe 3.73 -0.02 -1.78"}}, "clean_surface": {"work_function_eV": {"RPBE": 4.62, "r²SCAN+rVV10": 4.99}, "top_layer's_d_band_centre_from_the_Fermi_level_eV": {"RPBE": {"Fe": -0.7}}, "largest_Hirshfeld_moment_of_an_atom_muB": {"RPBE": 2.73, "r²SCAN+rVV10": 2.88}}, "free_atom": {"moment_muB": {"RPBE": 4.0, "r²SCAN+rVV10": 4.0}}, "run_times": ["r²SCAN+rVV10 relaxation of a bulk metal in the DFT code (1 atoms): 10 s on 8 vCPUs (AMD EPYC).", "r²SCAN+rVV10 relaxation of a clean slab (64 atoms): 313 s on 16 vCPUs (AMD EPYC).", "RPBE relaxation of a bulk metal in the DFT code (1 atoms): 7 s on 8 vCPUs (AMD EPYC).", "RPBE relaxation of a clean slab, 2 runs (64 atoms): 170 to 349 s each on 16 vCPUs (Intel Xeon).", "search for sites and paths on the learned potential PET-OMat-S v1.0.0 (65 atoms): 65 s on 8 vCPUs (Intel Xeon).", "RPBE single points that steer the search in the DFT code, 3 runs (65 atoms): 78 to 156 s each on 16 vCPUs (AMD EPYC, Intel Xeon).", "search for sites and paths on the learned potential PET-OMat-S v1.0.0, corrected to the DFT points so far, 2 runs (65 atoms): 123 to 158 s each on 8 vCPUs (AMD EPYC).", "RPBE points that settle a minimum, and its search for lower states, in the DFT code (65 atoms): 383 s on 16 vCPUs (Intel Xeon).", "RPBE points that settle a saddle, and its search for lower states, in the DFT code (65 atoms): 616 s on 16 vCPUs (Intel Xeon).", "RPBE single point of a clean slab, with the search for lower states, in the DFT code (64 atoms): 142 s on 16 vCPUs (AMD EPYC).", "RPBE states of a free atom in the DFT code (1 atoms): 76 s on 8 vCPUs (AMD EPYC).", "RPBE single points for the adatom's vibrations in the DFT code, 2 runs (65 atoms): 263 to 359 s each on 16 vCPUs (AMD EPYC, Intel Xeon).", "r²SCAN+rVV10 single point of a clean slab, with the search for lower states, in the DFT code (64 atoms): 958 s on 16 vCPUs (Intel Xeon).", "r²SCAN+rVV10 states of a free atom in the DFT code (1 atoms): 74 s on 8 vCPUs (AMD EPYC).", "r²SCAN+rVV10 points that settle a minimum, and its search for lower states, in the DFT code (65 atoms): 681 s on 16 vCPUs (AMD EPYC).", "r²SCAN+rVV10 points that settle a saddle, and its search for lower states, in the DFT code (65 atoms): 645 s on 16 vCPUs (AMD EPYC)."]}